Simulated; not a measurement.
{"formula": "La3PtCu2In3", "space_group": "P-62m", "property": "Bader charges", "method": {"name": "r²SCAN, with Bader's analysis of the density", "program": "our DFT code", "known_error": "In our tests on over 100 crystals, our DFT code's and VASP's mean charges of an element differed by 0.01 e in the median, and by about 0.3 e at most, in perchlorates, where our DFT code's match a calculation with all the electrons."}, "notes": ["A Bader charge is not an oxidation state: in a salt it's usually smaller, and in an alloy it also counts how the atoms share the space.", "Our own script averages the atoms' charges, and gives any maximum of the density on a bond between two like atoms of a non-metal or metalloid to those atoms.", "Electrons between the atoms, as in an electride, count as an atom's unless the density has a maximum there.", "The values leave out spin–orbit coupling."], "structure": {"cell": {"a": 7.568, "c": 4.316}, "sites": [["La", "3f", 0.4126, 0, 0], ["Pt", "1a", 0, 0, 0], ["Cu", "2d", "1/3", "2/3", 0.5], ["In", "3g", 0.754, 0, 0.5]], "relaxed_in": "r²SCAN", "starting_structure": "a calculated one from the Open Quantum Materials Database"}, "values": {"mean_charges_e": {"La": 1.36, "Pt": -1.53, "Cu": -0.97, "In": -0.2}, "mean_basin_volumes_Å3": {"La": 23.6, "Pt": 25.9, "Cu": 22.2, "In": 24.3}}, "ground_state": {"method": "r²SCAN", "program": "our DFT code", "energy_above_hull_meV_per_atom": 54, "magnetic_order": "none"}, "run_times": {"this_property": ["Our DFT code, r²SCAN single point with Bader charges (9 atoms, 588 k-points): 44 s on 4 vCPUs (AMD EPYC)."]}}